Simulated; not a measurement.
{"formula": "KIr4O8", "space_group": "I4/m", "property": "magnetic ordering temperature, exchange couplings and magnons", "method": {"name": "r²SCAN linear response, with a classical Monte Carlo", "program": "The DFT code and UppASD 6.0.2"}, "notes": ["These values belong to the calculated collinear order, which may well not be the real one, and another order would have others.", "The spins are turned slightly, with all the electrons free to relax, and the energy is mapped on E = −Σ J e·e over pairs of unit vectors, so a positive J favours parallel spins.", "The model leaves out anisotropy, which can hold a collinear order against a small gain.", "The Curie–Weiss temperature is much rougher than an ordering temperature, and can have the wrong sign where couplings compete.", "A coupling's neighbours are the number of such pairs that an atom of its first site has, on average.", "An element's sites are numbered as they come in the structure.", "The values leave out spin–orbit coupling.", "The remaining notes are on the crystal's structure and ground state.", "Without a U, r²SCAN can turn an insulating oxide or halide with moments into a metal.", "The magnetic orders were compared without spin–orbit coupling, which is strong on Ir, and can change which is lowest.", "r²SCAN can give a metal moments that are too large, or that the real one lacks, and can choose the wrong order."], "caution": "Some of these results are doubtful; see the notes after them.", "structure": {"cell": {"a": 9.981, "c": 3.183}, "sites": [["K", "2a", 0, 0, 0], ["Ir", "8h", 0.1473, 0.3321, 0], ["O", "8h", 0.0481, 0.657, 0], ["O", "8h", 0.299, 0.6508, 0]], "relaxed_in": "r²SCAN", "starting_structure": "a measured one from the Crystallography Open Database"}, "values": {"curie_temperature_K": null, "mean_field_temperature_K": null, "curie_weiss_temperature_K": 198, "model_keeps_the_order": false, "magnon_bandwidth_meV": null, "mean_spins_with_what_they_induce_μB": {"Ir": 0.74}, "chief_couplings": [{"pair": "Ir–Ir", "distance_Å": 3.07, "neighbours": 2, "J_meV": 0.31}, {"pair": "Ir–Ir", "distance_Å": 3.18, "neighbours": 2, "J_meV": 12.2}, {"pair": "Ir–Ir", "distance_Å": 3.53, "neighbours": 4, "J_meV": 23.8}, {"pair": "Ir–Ir", "distance_Å": 4.46, "neighbours": 1, "J_meV": -40.1}, {"pair": "Ir–Ir", "distance_Å": 5.13, "neighbours": 2, "J_meV": -2.5}, {"pair": "Ir–Ir", "distance_Å": 5.48, "neighbours": 2, "J_meV": -11.1}, {"pair": "Ir–Ir", "distance_Å": 5.72, "neighbours": 4, "J_meV": -2.6}, {"pair": "Ir–Ir", "distance_Å": 7.77, "neighbours": 2, "J_meV": 4.7}]}, "ground_state": {"method": "r²SCAN", "program": "dft", "energy_above_hull_meV_per_atom": 15, "magnetic_order": "ferromagnetic", "kind_of_order_is_decided_in_this_method": false}, "notes_on_the_results": {"notes": ["An oxide or a halide without a gap is often a false metal, whose couplings can be far from the real crystal's.", "In this calculation it is a metal. The moment on O1 (0.21 μB) counts as induced, and not as a spin. Induced moments are by Hirshfeld's partitioning.", "All of one atom's couplings add up to: Ir +51.3 meV. The model fades them out between 12 and 24 Å, and each sum is of the faded ones, though the chief couplings are given whole.", "Cooled in UppASD, the model ends in another collinear order, 13 meV per spin below this order. That gain is 33.1% of the cooled state's energy. In that state the Ir–Ir pairs at 3.53 Å that are parallel in this order have a mean cosine of 0.00, and the Ir–Ir pairs at 4.46 Å that are parallel in this order have a mean cosine of −1.00.", "In a classical Monte Carlo (UppASD) the cooled state orders at 38 K, against 296 K in mean field. Since that state isn't the collinear order that was calculated, neither of its temperatures is given as a value. Couplings from small turns may not hold so far from the calculated order, so they suggest only that turning some spins would lower it. Moments this small change their size as they turn, which the model leaves out, so the temperatures may be wrong by a factor of two or more.", "The response is on a k-mesh of 625 points, with a smearing of 0.1 eV.", "A metal's distant couplings converge slowly. In our test on 142 metals of up to 16 atoms, by the force theorem, a k-mesh 1.5 times as fine, with the couplings faded out by 36 Å, changed the mean-field temperature by a median 1%. It changed those stiffnesses and magnon speeds that we would give as values by a median 3%, and one in ten by over 14%, and it reversed the order's stability against small turns in 9 of the metals.", "The remaining notes are on the crystal's structure and ground state.", "The magnetic order is undecided, since the lowest states are too close to rank with confidence."]}, "run_times": {"this_property": ["r²SCAN single point (13 atoms, 96 k-points, spin-polarised, light settings): 17 s on 4 vCPUs (AMD EPYC).", "r²SCAN single point with exchange couplings (13 atoms, 625 k-points, spin-polarised): 9.5 min on 8 vCPUs (Intel Xeon).", "UppASD, classical Heisenberg Monte Carlo temperature scan with the model's ground state (4 spins and 2,910 couplings per cell, supercells of some thousands of spins): 10 min on 2 vCPUs (Intel Xeon).", "Together these used 98 vCPU-minutes."]}}